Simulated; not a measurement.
{"formula": "Ba7Ti(BO3)6", "space_group": "R-3", "property": "electronic permittivity and Born charges", "method": {"name": "HSE06 perturbation theory, with the ions held, on the structure from r²SCAN", "program": "dft", "known_error": "In our tests of HSE06 on 19 crystals without moments, the electronic permittivity was typically 2% from the measured one, and at worst 35% too low."}, "notes": ["The indices and the reflectance, at normal incidence, hold well below the gap and above the vibrations, and the polarisability is by Clausius and Mossotti's relation. A single permittivity is a mean over directions, and the single index and the reflectance follow from the mean electronic permittivity. The principal indices are listed lowest first, and the birefringence is their spread.", "Tensors have x along a and y in the plane of a and b, and a Born tensor is that of the atom at its site's listed position, with a row for each direction of the field. An element's sites are numbered in the structure's order.", "The structure's stability wasn't tested in HSE06.", "The remaining notes are on the crystal's structure and ground state.", "In a wide-gap oxide of Ti, V, Nb, Ta, Mo or W, the gap in r²SCAN is typically 0 to 15% below the measured edge of absorption, by our tests."], "structure": {"cell": {"a": 13.055, "c": 9.579}, "sites": [["Ba", "3a", 0, 0, 0], ["Ba", "18f", 0.0403, 0.4707, 0.3031], ["Ti", "3b", 0, 0, 0.5], ["B", "18f", 0.0595, 0.1908, 0.2521], ["O", "18f", 0.0079, 0.2544, 0.2098], ["O", "18f", 0.0362, 0.1411, 0.388], ["O", "18f", 0.0386, 0.8633, 0.1707]], "relaxed_in": "r²SCAN", "starting_structure": "a guess, made by putting other elements into another crystal's structure, and relaxing or resizing it with learned potentials"}, "values": {"electronic_permittivity": 3.13, "refractive_index": 1.77, "principal_refractive_indices": [1.764, 1.764, 1.782], "birefringence": 0.017, "reflectance_below_the_gap": 0.077, "electronic_polarisability_Å3_per_formula_unit": 46.8, "electronic_permittivity_tensor": [[3.11, 0, 0], [0, 3.11, 0], [0, 0, 3.18]], "born_charges_e": [{"site": "Ba1", "mean": 2.75, "tensor": [[2.49, -0.06, 0], [0.06, 2.49, 0], [0, 0, 3.28]]}, {"site": "Ba2", "mean": 2.69, "tensor": [[2.81, 0.33, 0.22], [0.29, 2.78, 0.11], [0.26, -0.04, 2.49]]}, {"site": "Ti", "mean": 5.3, "tensor": [[5.31, 0.03, 0], [-0.03, 5.31, 0], [0, 0, 5.27]]}, {"site": "B", "mean": 2.17, "tensor": [[2.37, -0.79, -0.19], [-0.76, 1.44, -1.25], [-0.32, -0.87, 2.69]]}, {"site": "O1", "mean": -1.99, "tensor": [[-2.23, 0.45, -0.18], [0.56, -2.05, 0.46], [-0.25, 0.41, -1.7]]}, {"site": "O2", "mean": -2.2, "tensor": [[-1.59, 0.32, -0.23], [0.32, -2.3, 1.17], [-0.28, 1.25, -2.72]]}, {"site": "O3", "mean": -2.0, "tensor": [[-1.87, -0.08, 0.07], [-0.19, -1.97, -0.3], [-0.14, -0.27, -2.18]]}]}, "ground_state": {"method": "r²SCAN", "program": "dft", "energy_above_hull_meV_per_atom": 0, "magnetic_order": "none"}, "run_times": {"this_property": ["HSE06 single point (32 atoms, 2×2×2 k-mesh): 17 s on 16 vCPUs (AMD EPYC).", "HSE06 DFPT permittivity and Born charges with their ground state (32 atoms, 2×2×2 k-mesh, further k-points of its own for the field's response): 75 s on 16 vCPUs (AMD EPYC).", "Together these used 25 vCPU-minutes."]}}